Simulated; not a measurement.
{"formula": "Ni3PtAl4", "space_group": "R3", "property": "Bader charges", "method": {"name": "r²SCAN, with Bader's analysis of the density", "program": "our DFT code", "known_error": "In our tests on over 100 crystals, our DFT code's and VASP's mean charges of an element differed by 0.01 e in the median, and by about 0.3 e at most, in perchlorates, where our DFT code's match a calculation with all the electrons."}, "notes": ["Sites are numbered by element in the order of the structure's list, and are given only where an element's atoms differ by 0.05 e or more.", "A Bader charge is not an oxidation state: in a salt it's usually smaller, and in an alloy it also counts how the atoms share the space.", "Our own script averages the atoms' charges, and gives any maximum of the density on a bond between two like atoms of a non-metal or metalloid to those atoms.", "Electrons between the atoms, as in an electride, count as an atom's unless the density has a maximum there.", "The values leave out spin–orbit coupling."], "structure": {"cell": {"a": 6.586, "c": 8.118}, "sites": [["Ni", "9b", 0.029, 0.7671, 0], ["Pt", "3a", 0, 0, 0.5268], ["Al", "3a", 0, 0, 0.2193], ["Al", "9b", 0.1019, 0.4019, 0.4384]], "relaxed_in": "r²SCAN", "starting_structure": "a calculated one from the Open Quantum Materials Database"}, "values": {"mean_charges_e": {"Ni": -1.57, "Pt": -3.08, "Al": 1.95}, "charges_of_unlike_sites_e": {"Al1": 1.87, "Al2": 1.97}, "mean_basin_volumes_Å3": {"Ni": 17.4, "Pt": 26.5, "Al": 5.7}}, "ground_state": {"method": "r²SCAN", "program": "our DFT code", "energy_above_hull_meV_per_atom": 28, "magnetic_order": "none"}, "run_times": {"this_property": ["Our DFT code, r²SCAN single point with Bader charges (8 atoms, 864 k-points): 60 s on 4 vCPUs (AMD EPYC)."]}}